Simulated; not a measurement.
{"fragment": "CH2CHCH", "formula": "C3H4", "covered_by": "O*, 16 in the cell, or 9.1 a nm²", "face": "Mo(110)", "about": "Part of a network of reactions for the thermal atomic layer deposition of Mo on itself. The slab was cut from the crystal at rev-vdW-DF2's lattice (a = 3.149 Å), and is 6.7 Å thick, with its lowest 50% of atoms held. In rev-vdW-DF2's tests of this slab with Cl, CO and an adatom, a finer k-mesh than the energies' moved an energy of adsorption by up to 0.03 eV (1.5%), a wider cell (where the site was the same) by 0.02 eV (0.8%), and more held layers by 0.02 eV (0.9%), where the percentages are of those energies' mean size. ", "method": "Plane-wave PAW DFT in our DFT code. rev-vdW-DF2 made the structures and vibrations, from starts that learned potentials proposed, and r²SCAN+rVV10, optB88-vdW and RPBE are single points on those structures. optB88-vdW is close kin to rev-vdW-DF2, so their agreement shows little. RPBE has no dispersion, so it binds large fragments too weakly, to the slab and to each other. A star marks what is adsorbed. Energies are electronic, with no zero-point energy unless they say so. PET-MAD ran with D3 dispersion. The slab is Mo100, with its lowest 50 atoms held, in a cell of 1.75 nm² by 22.5 Å, with a dipole correction. Its k-mesh is 2×2 shifted for structures and 3×3 for energies, which are extrapolated from a Gaussian smearing of 0.2 eV. Each energy had a search for lower electronic states. rev-vdW-DF2's also tested for a magnet, and the other methods have spin only where it found one. In a bond or a structure the slab's atoms are marked (s) and the layer's (l), and z is from the slab's highest atom under the layer alone. Atoms count as bonded within 1.22 times the sum of their covalent radii plus 0.1 Å, and hollows of different stacking aren't told apart. Wavenumbers are with the slab held still, so by the reduced mass the stretch of a bond to one of its atoms is too low, by up to about half where that atom is much the lighter. The layer is held still too, so the stretch of a heavy atom's bond to one of its light atoms can be several times too low. The layer's copies are spectators, and whatever the equation names is added to them. Every structure has that same count, which stay whole on the slab but are arranged anew, and its energy is taken against the layer alone, as its own search arranged it, which needn't be the lowest way. What is added can squeeze the spectators into the rest of a small cell, which can cost more than on a wide face at this coverage. Only a metal atom that is added, bare or in a complex, may bond to spectators, and not if one of its ligands is their like. Any other bond to one counts as another species, and so as another step. Whether such a layer would form, or last at a process's temperature, isn't tested here.", "the_layer_alone_in_rev-vdW-DF2": {"copies_by_their_bonds": {"O to 3 Mo": 15, "O to 4 Mo": 1}}, "known_errors": ["Against 9 binding energies of H, O and small molecules on Ru, Rh and Ir, derived from measurements, the mean absolute error was 0.33 eV (29% of the mean size) in rev-vdW-DF2, 0.49 (43%) in r²SCAN+rVV10, 0.33 (29%) in optB88-vdW and 0.29 (25%) in RPBE. In rev-vdW-DF2, all of them were too strong. RPBE's error is mostly that of NH₃ and two alkanes, which it binds too weakly or not at all. In rev-vdW-DF2, 7 differences between them of over 0.2 eV (0.61 on average) were 25% off, and 100% had the right sign. So rev-vdW-DF2 missed our pass mark (0.2 eV and 25%, with differences under 50% off and 85% right in sign). Trends between faces are barely tested. No measured case had a halogen, a precursor or a large ligand, or was on Mo or a compound.", "That check is of clean faces. Among spectators only two values were checked, water's binding among O on Ru and CO's barrier to burning among O on Rh (with 0.44 of a layer, against the measured 0.5), and the mean absolute error was 0.18 eV (20% of the mean size) in rev-vdW-DF2, 0.33 (37%) in r²SCAN+rVV10, 0.18 (21%) in optB88-vdW and 0.27 (30%) in RPBE. These are too few for a pass.", "A lower arrangement may exist. A fragment that is no step's reactant has seldom had such a start.", "Of 161 random states and tops on covered faces, a search twice as long from another seed found one lower by over 0.1 eV for 29 (18%), by 1.12 eV at most, and only a higher one for 25. It found one for 1 of the 2 that had none.", "In 14 random cases with no spin in the narrower cells, VASP's r²SCAN+rVV10 gave the saddles' heights over their two ends within 0.008 eV of this program's on average (1.0% of their mean size), and 0.04 eV at worst."], "search": "The learned potential PET-MAD relaxed 73 starts, and then 48 changes to the lowest. Some were set aside, as it bonded to a spectator (16 starts); it broke up (1 start). Another learned potential relaxed the lowest again. DFT relaxed 4 of the proposed structures.", "reaction": "3 CH4(g) → CH2CHCH* + 4 H2(g)", "its_energy_eV": {"covered": {"rev-vdW-DF2": 2.51, "r²SCAN+rVV10": 2.73, "optB88-vdW": 2.63, "RPBE": 3.84, "range": "1.33 eV, 45% of their mean size (0.22 eV without RPBE)", "signs": "agree"}, "clean": {"rev-vdW-DF2": 1.44, "r²SCAN+rVV10": 1.62, "optB88-vdW": 1.54, "RPBE": 2.65}}, "rise_from_the_clean_face_eV": {"rev-vdW-DF2": 1.07, "r²SCAN+rVV10": 1.11, "optB88-vdW": 1.09, "RPBE": 1.19, "range": "0.12 eV, 11% of their mean size (0.04 eV without RPBE)", "signs": "agree"}, "in_rev-vdW-DF2": {"bonded": "C to 3 Mo; C to 2 Mo (×2)", "bonded_on_the_clean_face": "C to 3 Mo; H to 1 Mo (×2); C to 1 Mo; C to 2 Mo", "bonds_to_the_slab_Å": {"C1–Mo(s)": [2.17, 2.21, 2.46], "C3–Mo(s)": [2.39, 2.4], "C5–Mo(s)": [2.26, 2.44]}, "own_bonds_Å": {"C1–H2": 1.1, "C1–C3": 1.49, "C3–H4": 1.1, "C3–C5": 1.47, "C5–H6": 1.11, "C5–H7": 1.09}, "bader_charge_e": -0.95, "bader_charges_e": {"C1": -0.66, "H2": 0.08, "C3": -0.23, "H4": 0.08, "C5": -0.38, "H6": 0.07, "H7": 0.09}, "work_function_eV": {"the_layer_alone": 5.62, "with_it": 5.36}, "wavenumbers_cm-1": "164 241 267 307 375 456 503 614 678 806 903 937 1026 1058 1103 1257 1390 2891 2931 2965 3049", "to_the_nearest_spectators_Å": ["H6–O(l) 2.17", "C5–O(l) 2.74", "C3–O(l) 2.98"], "structure_Å": "C1 0.00 0.00 1.43; H2 -0.59 0.37 2.28; C3 1.12 -0.91 1.79; H4 0.92 -1.72 2.51; C5 2.44 -0.25 1.82; H6 2.41 0.82 2.08; H7 3.24 -0.74 2.37; Mo(s) -1.03 0.98 -0.22; Mo(s) -0.17 -1.56 -0.12; Mo(s) 1.62 1.07 -0.07; Mo(s) 2.48 -1.46 -0.10; O(l) 2.02 2.72 1.10; O(l) 3.80 -2.51 1.06; O(l) -0.59 -3.23 1.05"}, "notes": ["Some of the clean face's values are from a cell of another width."], "run_times": ["a search for a fragment's layers with the learned potential PET-MAD (137 atoms): 3,365 s on 16 vCPUs (AMD EPYC).", "anneals by molecular dynamics, and relaxations with a learned potential, and not DFT (116 atoms): 121 s on one shared H100.", "relaxations with a learned potential, and not DFT, 2 runs (116 to 123 atoms): 2 s each on one shared H100.", "rev-vdW-DF2 relaxation of a slab in our DFT code, 8 runs (116 to 123 atoms): 97 to 546 s each on 16 vCPUs (AMD EPYC, Intel Xeon).", "rev-vdW-DF2 single point on a slab in our DFT code, with a search for lower electronic states, 3 runs (116 to 123 atoms): 89 to 571 s each on 16 vCPUs (AMD EPYC, Intel Xeon).", "a search for a fragment's poses with the learned potential PET-MAD (107 atoms): 581 s on 16 vCPUs (Intel Xeon).", "a search for a fragment's poses among spectators with the learned potential PET-MAD (123 atoms): 609 s on 16 vCPUs (Intel Xeon).", "r²SCAN+rVV10 single point on a slab in our DFT code, with a search for lower electronic states, 2 runs (116 to 123 atoms): 356 to 994 s each on 16 vCPUs (AMD EPYC, Intel Xeon).", "optB88-vdW single point on a slab in our DFT code, with a search for lower electronic states, 2 runs (116 to 123 atoms): 116 to 211 s each on 16 vCPUs (Intel Xeon).", "RPBE single point on a slab in our DFT code, with a search for lower electronic states, 2 runs (116 to 123 atoms): 162 to 198 s each on 16 vCPUs (Intel Xeon).", "rev-vdW-DF2 force constants of an adsorbate by finite differences in our DFT code, 2 runs (123 atoms): 1,827 to 3,027 s each on 16 vCPUs (Intel Xeon)."]}